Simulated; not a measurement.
{"formula": "NdNiAl4", "space_group": "Cmcm", "property": "Bader charges", "method": {"name": "r²SCAN, with Bader's analysis of the density", "program": "our DFT code", "known_error": "In our tests on ten compounds of lanthanides with 4f in the core, our DFT code's charge on the lanthanide was 0.03 to 0.08 e higher than VASP's, and no other element's differed by more."}, "notes": ["Sites are numbered by element in the order of the structure's list, and are given only where an element's atoms differ by 0.05 e or more.", "A Bader charge is not an oxidation state: in a salt it's usually smaller, and in an alloy it also counts how the atoms share the space.", "Our own script averages the atoms' charges, and gives any maximum of the density on a bond between two like atoms of a non-metal or metalloid to those atoms.", "Electrons between the atoms, as in an electride, count as an atom's unless the density has a maximum there.", "The remaining notes are on the crystal's structure and ground state.", "Nd is calculated as trivalent, with its 4f electrons held in the core, so their moment and levels are left out. Its PAW file is pslibrary's, regenerated with an added f projector that was set by agreement with VASP."], "caution": "The crystal's structure or ground state is in some doubt; see the notes after the results.", "structure": {"cell": {"a": 4.101, "b": 15.723, "c": 6.607}, "sites": [["Nd", "4c", 0, 0.3859, 0.25], ["Ni", "4c", 0, 0.7255, 0.25], ["Al", "4a", 0, 0, 0], ["Al", "4c", 0, 0.5799, 0.25], ["Al", "8f", 0, 0.192, 0.0539]], "relaxed_in": "r²SCAN", "starting_structure": "a calculated one from the Materials Project"}, "values": {"mean_charges_e": {"Nd": 1.23, "Ni": -3.53, "Al": 0.58}, "charges_of_unlike_sites_e": {"Al1": -0.4, "Al2": 0.4, "Al3": 1.15}, "mean_basin_volumes_Å3": {"Nd": 20.1, "Ni": 27.5, "Al": 14.7}}, "ground_state": {"method": "r²SCAN", "program": "our DFT code", "energy_above_hull_meV_per_atom": 5, "magnetic_order_without_4f_moments": "none"}, "notes_on_the_results": {"notes": ["The remaining notes are on the crystal's structure and ground state.", "Learned potentials relaxed some other structures of this formula and put them higher, and DFT didn't calculate them, so one may still be lower."]}, "run_times": {"this_property": ["Our DFT code, r²SCAN single point with Bader charges (12 atoms, 480 k-points): 18 s on 16 vCPUs (AMD EPYC)."]}}